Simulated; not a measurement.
{"stack_from_the_bottom_up": "Al(111) | IrAl(110)", "subject": "The electrical resistance and the adhesion of a clean, sharp join of two conductors, as at the floor of a via in a chip's wiring.", "series": ["Sharp joins with Al(111) (what changes is the other conductor, and with it the match of the lattices)", "Sharp joins with IrAl(110) (what changes is the other conductor, and with it the match of the lattices)"], "method": {"structure": "Plane-wave PAW r²SCAN in our DFT code, at 0 K, with a smooth cutoff centred on 570 eV and no spin–orbit coupling. The slab has 135 atoms and 89 Å², with vacuum beyond it and a dipole correction. Its crystals share one plane lattice, at which each bulk was relaxed along the normal. Each lead's outer planes keep that bulk's spacing, and the upper ones move as one block. The rest was relaxed with 10 k-points in the plane and 0.2 eV of Gaussian smearing, without spin.", "search": "The learned potentials PET-MAD-XS and PET-MAD proposed forms, in 360 relaxations and short anneals. Those varied each crystal's translation and twin, and the number of each lead's atoms at its face (by whole formula units), which come from or go to its bulk. 2 of 2 independent searches ended within 0.01 J/m² of PET-MAD's lowest. r²SCAN relaxed 6 forms, and the lowest that kept both leads' crystals whole is given. The faces, their terminations and orientation, and the repeat were chosen, and not searched. The interfaces were kept sharp, so mixing and reaction weren't tried.", "resistance": "Landauer transmission at zero bias between two semi-infinite perfect crystals, from plane-wave PAW DFT in our DFT code, in r²SCAN, PBEsol, LAK (the meta-GGA of Lebeda, Aschebrock and Kümmel) and PBEsol+SOC (with spin–orbit coupling), all on one structure. The junction's potential comes from a slab of 257 atoms, with about 15 Å or more of each crystal, k-points that span 38 Å or more, a Gaussian smearing of 0.1 eV and no search for lower electronic states. Each crystal's potential comes from a bulk run of its own. The plane waves fade out smoothly around 570 eV in r²SCAN, 330 eV in PBEsol, 570 eV in LAK and 330 eV in PBEsol+SOC. The conductance per area, G, is averaged over the electrons' energies at 300 K, with the atoms at rest, and is summed over 58 inequivalent k-points in r²SCAN, on a fixed mesh of 14×8. With G₁ and G₂ the perfect crystals' ballistic conductances, the specific resistance is 1/G − (1/G₁ + 1/G₂)/2, a formula that takes the arriving electrons' directions to be randomised. 1 fΩ m² is 10⁻¹⁵ Ω m².", "adhesion": "The work of adhesion parts two materials. A bare lead is left with a perfect, pure face, for which any atoms come from or go to its bulk. Each half keeps the stack's plane lattice, and was shaken and relaxed by r²SCAN, with no search for reconstructions. The energies are single points with 18 k-points and 0.15 eV of smearing, extrapolated to none, each with a search for lower electronic states, which tries other magnetic orders in r²SCAN only. PBEsol and RPBE use r²SCAN's structures, scaled evenly to their own mean volume of the two leads."}, "checks_and_errors": {"resistance": "This method missed its lab check. On sharp joins of 27 pairs of elemental metals, the main method differed from the resistances measured in cold, mostly sputtered multilayers by a factor of 1.8 on average, with 16 too high, and several off by over threefold. A magnet counted by a quarter of the sum of its two spins' resistances. Without the 4 pairs that mix most in those samples the mean factor was 1.6. Where two pairs' measurements differ by over 75%, it ordered them rightly 83% of the time. Through a layer of h-BN it was many orders of magnitude under the one measurement, whose transferred sheet may not have been in clean contact. We found no usable measurement for a conducting liner, a residue or a compound's join. As a second code, SIESTA with TBtrans repeated 88 of our smaller junctions in PBEsol, on the same structures and by the same formula. Of those, 53 had a liner or residue, and 81 were drawn at random. It gave no result on 2 more. It hadn't finished 2 more. Our DFT code's whole resistance differed from SIESTA's by a median 1.9%, and by at most 17%.", "adhesion": "Works of adhesion missed our lab check, on 12 similar pairs, nearly all with Cu. Clean cells at 0 K differed from the measurements, most of which were made hot, by 99% of their size on average (10 too high).", "our_tests_of_these_stacks": "In 12 stacks, longer leads with refined k-points moved the resistance by under 4%, but by 9% through graphene. In eight, denser k-points moved the work by under 1%. Relaxing 4 Å more of each lead moved the work by up to 3%, and the resistance by up to 4% in six joins and by 5, 9 and 21% through three crystalline films. In 12 joins drawn at random, a search of twice the effort from another seed found a form over 0.01 J/m² lower once, by 0.02 J/m². Another orientation can change both values far more. ", "limits": "A real join is often rough, mixed or contaminated. A small repeat has no widely spaced misfit dislocations, and fixes the crystals' orientation and strain."}, "layers_in_r²SCAN": {"lower Al": {"crystal": "fcc", "surface_cells": 13, "principal_strains_in_the_plane_percent": [0.4, -1.0], "strain_along_the_normal_percent": 0.2}, "upper IrAl": {"crystal": "CsCl type", "surface_cells": 7, "principal_strains_in_the_plane_percent": [1.1, -0.4], "strain_along_the_normal_percent": -0.3, "least_angle_between_its_closest_rows_and_those_of_the_crystal_below_deg": 0}, "atoms_added_to_the_lower_and_the_upper_lead's_perfect_face": [0, 0]}, "resistance": {"by_method": {"r²SCAN": {"specific_resistance_fOhm_m2": 3.76, "conductance_per_fOhm_m2": 0.1726, "perfect_crystal's_ballistic_conductance_per_fOhm_m2": {"lower Al": 1.4, "upper IrAl": 0.298}, "percent_of_channels_reflected": {"lower Al": 87.7, "upper IrAl": 42.1}, "percent_that_must_reflect_for_want_of_a_channel_at_the_same_wavevector_of_this_cell": {"lower Al": 79.0, "upper IrAl": 0.0}, "change_in_the_resistance_on_every_other_k_point_percent": 1.5}, "PBEsol": {"specific_resistance_fOhm_m2": 3.24, "conductance_per_fOhm_m2": 0.193, "perfect_crystal's_ballistic_conductance_per_fOhm_m2": {"lower Al": 1.49, "upper IrAl": 0.311}, "percent_of_channels_reflected": {"lower Al": 87.0, "upper IrAl": 38.0}, "percent_that_must_reflect_for_want_of_a_channel_at_the_same_wavevector_of_this_cell": {"lower Al": 79.0, "upper IrAl": 0.0}, "change_in_the_resistance_on_every_other_k_point_percent": 1.5}, "LAK": {"specific_resistance_fOhm_m2": 4.87, "conductance_per_fOhm_m2": 0.1413, "perfect_crystal's_ballistic_conductance_per_fOhm_m2": {"lower Al": 1.38, "upper IrAl": 0.271}, "percent_of_channels_reflected": {"lower Al": 89.7, "upper IrAl": 47.9}, "percent_that_must_reflect_for_want_of_a_channel_at_the_same_wavevector_of_this_cell": {"lower Al": 80.0, "upper IrAl": 0.0}, "change_in_the_resistance_on_every_other_k_point_percent": 2.1}, "PBEsol+SOC": {"specific_resistance_fOhm_m2": 3.65, "conductance_per_fOhm_m2": 0.1756, "perfect_crystal's_ballistic_conductance_per_fOhm_m2": {"lower Al": 1.49, "upper IrAl": 0.293}, "percent_of_channels_reflected": {"lower Al": 88.2, "upper IrAl": 40.1}, "percent_that_must_reflect_for_want_of_a_channel_at_the_same_wavevector_of_this_cell": {"lower Al": 80.0, "upper IrAl": 0.0}, "change_in_the_resistance_on_every_other_k_point_percent": 0.5}}, "range_across_methods_as_percent_of_their_mean": 42.0, "what_it_adds_to_a_via_of_10_by_10_nm_in_r²SCAN_ohm": 37.6, "specific_resistance_if_the_join_scattered_every_electron_at_random_from_r²SCAN's_leads_fOhm_m2": 2.03}, "adhesion": {"lower Al | upper IrAl": {"work_of_adhesion_J_m2": {"r²SCAN": 2.87, "PBEsol": 2.97, "RPBE": 2.36}, "work_functions_of_the_parted_faces_in_r²SCAN_eV": {"lower half": 4.11, "upper half": 5.1}}}, "with_copper_for_comparison": {"Cu(111) | Al(111)": {"specific_resistance_fOhm_m2": {"r²SCAN": 0.381, "PBEsol": 0.328, "LAK": 0.408}, "work_of_adhesion_J_m2": {"r²SCAN": 2.55, "PBEsol": 2.68, "RPBE": 1.96}}, "Cu(111) | IrAl(110)": {"specific_resistance_fOhm_m2": {"r²SCAN": 5.2, "PBEsol": 4.75, "LAK": 6.27, "PBEsol+SOC": 5.09}, "work_of_adhesion_J_m2": {"r²SCAN": 3.13, "PBEsol": 3.31, "RPBE": 2.43}}}, "bonds_and_charges_in_r²SCAN": {"lower Al | upper IrAl": {"spacing_of_the_two_first_layers_A": 2.24, "their_ranges_of_heights_A": [0.23, 0.23], "pairs_of_the_two_materials": {"Al-Al": {"shortest_A": 2.7, "within_2.9_A": {"per_nm2": 16.8, "mean_A": 2.76}}, "Al-Ir": {"shortest_A": 2.54, "within_3.14_A": {"per_nm2": 22.4, "mean_A": 2.71}}}, "atoms_at_the_interface": {"lower Al": {"Al": {"atoms": 13}}, "upper IrAl": {"Ir": {"atoms": 7}, "Al": {"atoms": 7}}}}, "the leads' deeper relaxed planes": {"lower Al": {"Al": {"atoms": 26}}, "upper IrAl": {"Ir": {"atoms": 14}, "Al": {"atoms": 14}}}}, "structure": {"about": "The relaxed slab. Its first 26 atoms and its next 28 are perfect crystal, which the lower and the upper lead continue.", "cell_A": [[7.4031, 0.0, 0.0], [2.5566, 12.059, 0.0], [0.0, 0.0, 34.0]], "atoms_A": [["Al", 3.157, 4.948, 8.811], ["Al", 2.608, 7.731, 8.811], ["Al", 9.463, 10.514, 8.811], ["Al", 6.357, 1.237, 8.811], ["Al", 5.808, 4.02, 8.811], ["Al", 5.259, 6.803, 8.811], ["Al", 4.71, 9.586, 8.811], ["Al", 1.605, 0.31, 8.811], ["Al", 1.056, 3.093, 8.811], ["Al", 7.91, 5.876, 8.811], ["Al", 7.361, 8.658, 8.811], ["Al", 6.812, 11.441, 8.811], ["Al", 3.706, 2.165, 8.811], ["Al", 2.096, 6.185, 6.5], ["Al", 8.95, 8.968, 6.5], ["Al", 8.401, 11.751, 6.5], ["Al", 5.296, 2.474, 6.5], ["Al", 4.747, 5.257, 6.5], ["Al", 4.198, 8.04, 6.5], ["Al", 3.649, 10.823, 6.5], ["Al", 0.543, 1.547, 6.5], ["Al", 7.397, 4.33, 6.5], ["Al", 6.848, 7.113, 6.5], ["Al", 6.299, 9.895, 6.5], ["Al", 3.194, 0.619, 6.5], ["Al", 2.645, 3.402, 6.5], ["Ir", 5.592, 12.006, 24.314], ["Ir", 8.034, 8.56, 24.314], ["Ir", 3.074, 5.115, 24.314], ["Ir", 5.516, 1.669, 24.314], ["Ir", 3.112, 10.283, 24.314], ["Ir", 5.554, 6.837, 24.314], ["Ir", 7.996, 3.392, 24.314], ["Al", 5.573, 9.421, 24.314], ["Al", 8.015, 5.976, 24.314], ["Al", 3.054, 2.531, 24.314], ["Al", 8.053, 11.144, 24.314], ["Al", 3.093, 7.699, 24.314], ["Al", 5.535, 4.253, 24.314], ["Al", 0.574, 0.808, 24.314], ["Ir", 6.813, 10.283, 26.424], ["Ir", 1.852, 6.837, 26.424], ["Ir", 4.295, 3.392, 26.424], ["Ir", 9.294, 12.006, 26.424], ["Ir", 4.333, 8.56, 26.424], ["Ir", 6.775, 5.115, 26.424], ["Ir", 1.814, 1.669, 26.424], ["Al", 6.794, 7.699, 26.424], ["Al", 1.833, 4.253, 26.424], ["Al", 4.276, 0.808, 26.424], ["Al", 9.275, 9.421, 26.424], ["Al", 4.314, 5.976, 26.424], ["Al", 6.756, 2.531, 26.424], ["Al", 4.352, 11.144, 26.424], ["Al", 6.279, 1.235, 15.66], ["Al", 5.809, 4.02, 15.836], ["Al", 5.365, 6.903, 15.779], ["Al", 4.783, 9.68, 15.698], ["Al", 1.574, 0.378, 15.665], ["Al", 1.0, 3.059, 15.703], ["Al", 7.995, 5.913, 15.865], ["Al", 7.478, 8.824, 15.697], ["Al", 6.788, 11.492, 15.632], ["Al", 3.644, 2.174, 15.763], ["Al", 3.179, 4.942, 15.764], ["Al", 2.731, 7.82, 15.82], ["Al", 9.515, 10.652, 15.633], ["Al", 5.273, 2.495, 13.422], ["Al", 4.776, 5.264, 13.52], ["Al", 4.207, 8.049, 13.464], ["Al", 3.639, 10.817, 13.366], ["Al", 0.526, 1.532, 13.421], ["Al", 7.394, 4.362, 13.477], ["Al", 6.883, 7.12, 13.496], ["Al", 6.293, 9.887, 13.408], ["Al", 3.167, 0.624, 13.374], ["Al", 2.654, 3.392, 13.476], ["Al", 2.109, 6.212, 13.501], ["Al", 8.969, 8.965, 13.414], ["Al", 8.38, 11.737, 13.391], ["Al", 4.223, 3.735, 11.139], ["Al", 3.684, 6.494, 11.158], ["Al", 3.142, 9.265, 11.099], ["Al", 0.019, 0.015, 11.102], ["Al", 6.878, 2.804, 11.127], ["Al", 6.331, 5.577, 11.15], ["Al", 5.786, 8.342, 11.136], ["Al", 5.241, 11.131, 11.084], ["Al", 2.116, 1.882, 11.115], ["Al", 1.579, 4.652, 11.154], ["Al", 8.439, 7.415, 11.129], ["Al", 7.884, 10.204, 11.109], ["Al", 4.781, 0.943, 11.095], ["Ir", 6.733, 5.15, 17.965], ["Ir", 1.847, 1.706, 17.86], ["Ir", 6.845, 10.235, 17.881], ["Ir", 1.842, 6.809, 17.977], ["Ir", 4.271, 3.451, 17.901], ["Ir", 9.347, 11.997, 17.871], ["Ir", 4.348, 8.491, 17.903], ["Al", 6.77, 2.544, 18.004], ["Al", 4.383, 11.12, 18.014], ["Al", 6.803, 7.68, 18.069], ["Al", 1.798, 4.261, 18.043], ["Al", 4.325, 0.802, 17.999], ["Al", 9.285, 9.392, 18.027], ["Al", 4.286, 5.966, 18.088], ["Ir", 7.989, 3.384, 20.112], ["Ir", 5.609, 12.005, 20.073], ["Ir", 8.041, 8.561, 20.123], ["Ir", 3.059, 5.105, 20.142], ["Ir", 5.525, 1.668, 20.083], ["Ir", 3.127, 10.278, 20.089], ["Ir", 5.548, 6.838, 20.144], ["Al", 0.591, 0.806, 20.026], ["Al", 5.581, 9.42, 20.052], ["Al", 8.005, 5.97, 20.109], ["Al", 3.058, 2.524, 20.051], ["Al", 8.07, 11.142, 20.025], ["Al", 3.095, 7.7, 20.093], ["Al", 5.524, 4.244, 20.088], ["Ir", 1.818, 1.661, 22.18], ["Ir", 6.817, 10.289, 22.182], ["Ir", 1.851, 6.839, 22.207], ["Ir", 4.295, 3.382, 22.193], ["Ir", 9.299, 12.005, 22.175], ["Ir", 4.334, 8.567, 22.197], ["Ir", 6.772, 5.108, 22.205], ["Al", 4.359, 11.146, 22.222], ["Al", 6.795, 7.704, 22.244], ["Al", 1.829, 4.244, 22.243], ["Al", 4.281, 0.803, 22.222], ["Al", 9.28, 9.428, 22.234], ["Al", 4.31, 5.973, 22.247], ["Al", 6.757, 2.521, 22.232]]}, "run_times": ["r²SCAN relaxation of a bulk crystal, in our DFT code, 2 runs (1 to 2 atoms): 5 to 9 s each on 16 vCPUs (AMD EPYC).", "r²SCAN relaxation of the bulk crystals on their common plane lattice, in our DFT code (2 atoms): 65 s on 16 vCPUs (Intel Xeon 6975P-C).", "search for the stack's forms with the learned potentials PET-MAD-XS and PET-MAD, 2 runs (135 atoms): 640 to 764 s each on 16 vCPUs (AMD EPYC).", "r²SCAN relaxation of the stack, in our DFT code, 6 runs (133 to 135 atoms): 182 to 661 s each on 16 vCPUs (AMD EPYC, Intel Xeon).", "r²SCAN single point of a strained bulk crystal, in our DFT code, 2 runs (1 to 2 atoms): 37 to 164 s each on 16 vCPUs (AMD EPYC, Intel Xeon).", "r²SCAN single point, in our DFT code (135 atoms): 1,115 s on 32 vCPUs (AMD EPYC 9755).", "r²SCAN relaxation of one of the parted halves, in our DFT code, 2 runs (65 to 70 atoms): 56 to 147 s each on 16 vCPUs (Intel Xeon).", "r²SCAN single point, in our DFT code, 2 runs (65 to 70 atoms): 231 to 996 s each on 16 vCPUs (Intel Xeon).", "PBEsol relaxation of a bulk crystal, in our DFT code, 2 runs (1 to 2 atoms): 5 to 21 s each on 16 vCPUs (AMD EPYC, Intel Xeon).", "PBEsol single point, in our DFT code, 2 runs (65 to 70 atoms): 264 to 636 s each on 16 vCPUs (Intel Xeon).", "RPBE relaxation of a bulk crystal, in our DFT code, 2 runs (1 to 2 atoms): 5 to 15 s each on 16 vCPUs (AMD EPYC, Intel Xeon Platinum 8488C).", "RPBE single point, in our DFT code, 2 runs (65 to 70 atoms): 452 to 1,084 s each on 16 vCPUs (Intel Xeon).", "PBEsol single point, in our DFT code (135 atoms): 244 s on 32 vCPUs (AMD EPYC).", "RPBE single point, in our DFT code (135 atoms): 300 s on 32 vCPUs (AMD EPYC).", "r²SCAN transmission in our DFT code (257 atoms): 3,036 s on 32 vCPUs (AMD EPYC).", "PBEsol transmission in our DFT code (257 atoms): 1,782 s on 32 vCPUs (Intel Xeon).", "LAK transmission in our DFT code (257 atoms): 5,937 s on 32 vCPUs (AMD EPYC 9755).", "PBEsol+SOC transmission in our DFT code (257 atoms): 391 s on one H100."]}